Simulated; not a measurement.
{"material": "amorphous Nb₀.₅Sc₀.₅O₁.₂₂N₀.₅₂ on GaN", "family": "amorphous insulators on GaN and silicon carbide", "design": {"channel": "GaN", "host": "Sc", "guest": "Nb", "share": 0.5, "nitrogen": 0.3}, "what": "one periodic stack of amorphous Nb₀.₅Sc₀.₅O₁.₂₂N₀.₅₂ and GaN(0001), with two interfaces", "formula": "Ga120Nb21Sc21H18N144O57", "method": "Quenched from the melt with the learned potential PET-MAD, and partly relaxed in r²SCAN with the channel's inner planes held. The barriers use this stack's line-up, HSE06 edges for the channel, and dielectric-dependent PBE0 edges for the vibrating glass. The channel is two mirrored halves, whose backs are capped with hydrogen and face each other across a gap.", "check_against_measurements": {"summary": "Barriers for holes were compared with 18 photoemission values from three groups, mostly of simple oxides on GaN. A change of insulator within one group's values was 0.63 eV off, against 1.03 eV for predicting no change, but among the metal oxides alone it was hardly better than predicting no change. Barriers for electrons failed the same check (1.6 eV off, no better than no change), and oxynitrides, the interface's own dipole and the other properties are unchecked.", "properties": {"barrier for holes": {"bar": "missed, with an error in a change of 0.63 eV, where 0.5 was allowed and predicting no change gives 1.03", "least_change_taken_as_resolved": "0.65 eV"}}, "failed": {"barrier for electrons": "an error in a change of 1.63 eV, against a bar of 0.50 and 1.60 for predicting no change"}}, "caveats": ["The hybrid's gaps of these glasses can miss those of real films by about 2 eV either way. Silica's is 9.9 eV against a measured 8.9 (Afanas'ev and Stesmans, 2000), and MgO's barriers on GaN are 2.3 eV for holes and 0.1 for electrons, against a measured 1.2 and 2.8 (Supardan and colleagues, 2019)."], "caution": "Some of these results are doubtful; see the notes after them.", "quench_ps": 14.1, "barriers_ev": {"electrons": 0.593, "holes": -0.087}, "r2scan_gap_at_one_k_point_ev": 1.949, "largest_force_left_ev_angstrom": 0.098, "structure_from_learned_potential": {"lattice_angstrom": [[9.567, 5.524, 0.0], [-9.567, 5.524, 0.0], [0.0, 0.0, 46.96]], "sites_fractional": [["Ga", 0.9955, 0.5001, 0.5952], ["Ga", 0.1653, 0.833, 0.5903], ["Ga", 0.9959, 0.0026, 0.5975], ["Ga", 0.1602, 0.3337, 0.6], ["Ga", 0.3327, 0.6687, 0.5967], ["Ga", 0.3313, 0.1693, 0.5988], ["Ga", 0.5006, 0.5003, 0.5986], ["Ga", 0.6622, 0.8321, 0.5989], ["Ga", 0.505, 0.0056, 0.5982], ["Ga", 0.6675, 0.3362, 0.5987], ["Ga", 0.83, 0.6658, 0.5997], ["Ga", 0.8308, 0.1714, 0.5952], ["N", 0.1662, 0.6674, 0.5822], ["N", 0.3341, 0.0016, 0.5849], ["N", 0.1637, 0.1687, 0.5849], ["N", 0.3306, 0.4983, 0.5858], ["N", 0.4988, 0.8363, 0.5839], ["N", 0.4992, 0.3343, 0.5841], ["N", 0.6654, 0.6681, 0.5843], ["N", 0.8279, 0.999, 0.5841], ["N", 0.6641, 0.1703, 0.583], ["N", 0.8295, 0.5025, 0.5828], ["N", 0.9978, 0.8353, 0.585], ["N", 0.0006, 0.336, 0.5827], ["Ga", 0.1668, 0.6653, 0.5408], ["Ga", 0.3358, 0.0024, 0.5419], ["Ga", 0.1667, 0.1677, 0.5429], ["Ga", 0.3331, 0.4988, 0.543], ["Ga", 0.5006, 0.8341, 0.5424], ["Ga", 0.5009, 0.3341, 0.5427], ["Ga", 0.6663, 0.6666, 0.5428], ["Ga", 0.8317, 0.9992, 0.5423], ["Ga", 0.6663, 0.1679, 0.5419], ["Ga", 0.8317, 0.4999, 0.5421], ["Ga", 0.9972, 0.8329, 0.5418], ["Ga", 0.0008, 0.3335, 0.5417], ["N", 0.0, 0.5, 0.5285], ["N", 0.1667, 0.8333, 0.5285], ["N", 0.0, 0.0, 0.5285], ["N", 0.1667, 0.3333, 0.5285], ["N", 0.3333, 0.6667, 0.5285], ["N", 0.3333, 0.1667, 0.5285], ["N", 0.5, 0.5, 0.5285], ["N", 0.6667, 0.8333, 0.5285], ["N", 0.5, 0.0, 0.5285], ["N", 0.6667, 0.3333, 0.5285], ["N", 0.8333, 0.6667, 0.5285], ["N", 0.8333, 0.1667, 0.5285], ["Ga", 0.0, 0.5, 0.4869], ["Ga", 0.1667, 0.8333, 0.4869], ["Ga", 0.0, 0.0, 0.4869], ["Ga", 0.1667, 0.3333, 0.4869], ["Ga", 0.3333, 0.6667, 0.4869], ["Ga", 0.3333, 0.1667, 0.4869], ["Ga", 0.5, 0.5, 0.4869], ["Ga", 0.6667, 0.8333, 0.4869], ["Ga", 0.5, 0.0, 0.4869], ["Ga", 0.6667, 0.3333, 0.4869], ["Ga", 0.8333, 0.6667, 0.4869], ["Ga", 0.8333, 0.1667, 0.4869], ["N", 0.1667, 0.6667, 0.4732], ["N", 0.3333, 1.0, 0.4732], ["N", 0.1667, 0.1667, 0.4732], ["N", 0.3333, 0.5, 0.4732], ["N", 0.5, 0.8333, 0.4732], ["N", 0.5, 0.3333, 0.4732], ["N", 0.6667, 0.6667, 0.4732], ["N", 0.8333, 1.0, 0.4732], ["N", 0.6667, 0.1667, 0.4732], ["N", 0.8333, 0.5, 0.4732], ["N", 0.0, 0.8333, 0.4732], ["N", 1.0, 0.3333, 0.4732], ["Ga", 0.1667, 0.6667, 0.4316], ["Ga", 0.3333, 1.0, 0.4316], ["Ga", 0.1667, 0.1667, 0.4316], ["Ga", 0.3333, 0.5, 0.4316], ["Ga", 0.5, 0.8333, 0.4316], ["Ga", 0.5, 0.3333, 0.4316], ["Ga", 0.6667, 0.6667, 0.4316], ["Ga", 0.8333, 1.0, 0.4316], ["Ga", 0.6667, 0.1667, 0.4316], ["Ga", 0.8333, 0.5, 0.4316], ["Ga", 0.0, 0.8333, 0.4316], ["Ga", 1.0, 0.3333, 0.4316], ["N", 0.0, 0.5, 0.4179], ["N", 0.1667, 0.8333, 0.4179], ["N", 0.0, 0.0, 0.4179], ["N", 0.1667, 0.3333, 0.4179], ["N", 0.3333, 0.6667, 0.4179], ["N", 0.3333, 0.1667, 0.4179], ["N", 0.5, 0.5, 0.4179], ["N", 0.6667, 0.8333, 0.4179], ["N", 0.5, 0.0, 0.4179], ["N", 0.6667, 0.3333, 0.4179], ["N", 0.8333, 0.6667, 0.4179], ["N", 0.8333, 0.1667, 0.4179], ["Ga", 0.0, 0.5, 0.3763], ["Ga", 0.1667, 0.8333, 0.3763], ["Ga", 0.0, 0.0, 0.3763], ["Ga", 0.1667, 0.3333, 0.3763], ["Ga", 0.3333, 0.6667, 0.3763], ["Ga", 0.3333, 0.1667, 0.3763], ["Ga", 0.5, 0.5, 0.3763], ["Ga", 0.6667, 0.8333, 0.3763], ["Ga", 0.5, 0.0, 0.3763], ["Ga", 0.6667, 0.3333, 0.3763], ["Ga", 0.8333, 0.6667, 0.3763], ["Ga", 0.8333, 0.1667, 0.3763], ["N", 0.1667, 0.6667, 0.3626], ["N", 0.3333, 1.0, 0.3626], ["N", 0.1667, 0.1667, 0.3626], ["N", 0.3333, 0.5, 0.3626], ["N", 0.5, 0.8333, 0.3626], ["N", 0.5, 0.3333, 0.3626], ["N", 0.6667, 0.6667, 0.3626], ["N", 0.8333, 1.0, 0.3626], ["N", 0.6667, 0.1667, 0.3626], ["N", 0.8333, 0.5, 0.3626], ["N", 0.0, 0.8333, 0.3626], ["N", 1.0, 0.3333, 0.3626], ["H", 0.3333, 1.0, 0.3409], ["H", 0.1667, 0.1667, 0.3409], ["H", 0.3333, 0.5, 0.3409], ["H", 0.5, 0.8333, 0.3409], ["H", 0.6667, 0.6667, 0.3409], ["H", 0.6667, 0.1667, 0.3409], ["H", 0.8333, 0.5, 0.3409], ["H", 0.0, 0.8333, 0.3409], ["H", 1.0, 0.3333, 0.3409], ["Ga", 0.0121, 0.5101, 0.0005], ["Ga", 0.1682, 0.838, 0.001], ["Ga", 0.9977, 0.9978, 0.9976], ["Ga", 0.1681, 0.3349, 0.0073], ["Ga", 0.3387, 0.6763, 0.0047], ["Ga", 0.3328, 0.1666, 0.9972], ["Ga", 0.5014, 0.5102, 0.9988], ["Ga", 0.6696, 0.8388, 0.0003], ["Ga", 0.4997, 0.0012, 0.9997], ["Ga", 0.6636, 0.3349, 0.001], ["Ga", 0.8357, 0.6624, 0.9957], ["Ga", 0.8341, 0.1744, 0.9996], ["N", 0.1698, 0.6735, 0.0159], ["N", 0.3355, 0.005, 0.0136], ["N", 0.1673, 0.1664, 0.0126], ["N", 0.3332, 0.5038, 0.0146], ["N", 0.5076, 0.8416, 0.0156], ["N", 0.4957, 0.3377, 0.0123], ["N", 0.6741, 0.6724, 0.0126], ["N", 0.8374, 0.008, 0.0125], ["N", 0.6668, 0.1699, 0.014], ["N", 0.8371, 0.4992, 0.0129], ["N", 0.9963, 0.8307, 0.0126], ["N", 0.0018, 0.3371, 0.0138], ["Ga", 0.1663, 0.6677, 0.0565], ["Ga", 0.334, 0.0007, 0.0551], ["Ga", 0.1669, 0.1639, 0.0554], ["Ga", 0.3353, 0.5015, 0.0566], ["Ga", 0.5025, 0.8359, 0.0563], ["Ga", 0.4988, 0.3335, 0.0545], ["Ga", 0.669, 0.6679, 0.0544], ["Ga", 0.8342, 0.0011, 0.0546], ["Ga", 0.6664, 0.1668, 0.0553], ["Ga", 0.8337, 0.5008, 0.0547], ["Ga", 0.9984, 0.8318, 0.0544], ["Ga", 0.9982, 0.3336, 0.0562], ["N", 0.0, 0.5, 0.0689], ["N", 0.1667, 0.8333, 0.0689], ["N", 0.0, 0.0, 0.0689], ["N", 0.1667, 0.3333, 0.0689], ["N", 0.3333, 0.6667, 0.0689], ["N", 0.3333, 0.1667, 0.0689], ["N", 0.5, 0.5, 0.0689], ["N", 0.6667, 0.8333, 0.0689], ["N", 0.5, 0.0, 0.0689], ["N", 0.6667, 0.3333, 0.0689], ["N", 0.8333, 0.6667, 0.0689], ["N", 0.8333, 0.1667, 0.0689], ["Ga", 0.0, 0.5, 0.1106], ["Ga", 0.1667, 0.8333, 0.1106], ["Ga", 0.0, 0.0, 0.1106], ["Ga", 0.1667, 0.3333, 0.1106], ["Ga", 0.3333, 0.6667, 0.1106], ["Ga", 0.3333, 0.1667, 0.1106], ["Ga", 0.5, 0.5, 0.1106], ["Ga", 0.6667, 0.8333, 0.1106], ["Ga", 0.5, 0.0, 0.1106], ["Ga", 0.6667, 0.3333, 0.1106], ["Ga", 0.8333, 0.6667, 0.1106], ["Ga", 0.8333, 0.1667, 0.1106], ["N", 0.1667, 0.6667, 0.1242], ["N", 0.3333, 1.0, 0.1242], ["N", 0.1667, 0.1667, 0.1242], ["N", 0.3333, 0.5, 0.1242], ["N", 0.5, 0.8333, 0.1242], ["N", 0.5, 0.3333, 0.1242], ["N", 0.6667, 0.6667, 0.1242], ["N", 0.8333, 1.0, 0.1242], ["N", 0.6667, 0.1667, 0.1242], ["N", 0.8333, 0.5, 0.1242], ["N", 0.0, 0.8333, 0.1242], ["N", 1.0, 0.3333, 0.1242], ["Ga", 0.1667, 0.6667, 0.1659], ["Ga", 0.3333, 1.0, 0.1659], ["Ga", 0.1667, 0.1667, 0.1659], ["Ga", 0.3333, 0.5, 0.1659], ["Ga", 0.5, 0.8333, 0.1659], ["Ga", 0.5, 0.3333, 0.1659], ["Ga", 0.6667, 0.6667, 0.1659], ["Ga", 0.8333, 1.0, 0.1659], ["Ga", 0.6667, 0.1667, 0.1659], ["Ga", 0.8333, 0.5, 0.1659], ["Ga", 0.0, 0.8333, 0.1659], ["Ga", 1.0, 0.3333, 0.1659], ["N", 0.0, 0.5, 0.1795], ["N", 0.1667, 0.8333, 0.1795], ["N", 0.0, 0.0, 0.1795], ["N", 0.1667, 0.3333, 0.1795], ["N", 0.3333, 0.6667, 0.1795], ["N", 0.3333, 0.1667, 0.1795], ["N", 0.5, 0.5, 0.1795], ["N", 0.6667, 0.8333, 0.1795], ["N", 0.5, 0.0, 0.1795], ["N", 0.6667, 0.3333, 0.1795], ["N", 0.8333, 0.6667, 0.1795], ["N", 0.8333, 0.1667, 0.1795], ["Ga", 0.0, 0.5, 0.2212], ["Ga", 0.1667, 0.8333, 0.2212], ["Ga", 0.0, 0.0, 0.2212], ["Ga", 0.1667, 0.3333, 0.2212], ["Ga", 0.3333, 0.6667, 0.2212], ["Ga", 0.3333, 0.1667, 0.2212], ["Ga", 0.5, 0.5, 0.2212], ["Ga", 0.6667, 0.8333, 0.2212], ["Ga", 0.5, 0.0, 0.2212], ["Ga", 0.6667, 0.3333, 0.2212], ["Ga", 0.8333, 0.6667, 0.2212], ["Ga", 0.8333, 0.1667, 0.2212], ["N", 0.1667, 0.6667, 0.2349], ["N", 0.3333, 1.0, 0.2349], ["N", 0.1667, 0.1667, 0.2349], ["N", 0.3333, 0.5, 0.2349], ["N", 0.5, 0.8333, 0.2349], ["N", 0.5, 0.3333, 0.2349], ["N", 0.6667, 0.6667, 0.2349], ["N", 0.8333, 1.0, 0.2349], ["N", 0.6667, 0.1667, 0.2349], ["N", 0.8333, 0.5, 0.2349], ["N", 0.0, 0.8333, 0.2349], ["N", 1.0, 0.3333, 0.2349], ["H", 0.3333, 1.0, 0.2566], ["H", 0.1667, 0.1667, 0.2566], ["H", 0.3333, 0.5, 0.2566], ["H", 0.5, 0.8333, 0.2566], ["H", 0.6667, 0.6667, 0.2566], ["H", 0.6667, 0.1667, 0.2566], ["H", 0.8333, 0.5, 0.2566], ["H", 0.0, 0.8333, 0.2566], ["H", 1.0, 0.3333, 0.2566], ["N", 0.8198, 0.6587, 0.64], ["O", 0.5395, 0.0173, 0.6376], ["O", 0.5041, 0.158, 0.8056], ["N", 0.6892, 0.9375, 0.8469], ["O", 0.83, 0.2049, 0.9593], ["O", 0.6032, 0.0445, 0.7499], ["Nb", 0.5155, 0.108, 0.7225], ["O", 0.1341, 0.0598, 0.8978], ["O", 0.571, 0.358, 0.9099], ["O", 0.0089, 0.9906, 0.9596], ["Nb", 0.9593, 0.6742, 0.8315], ["N", 0.8406, 0.76, 0.8454], ["Sc", 0.2342, 0.3219, 0.7118], ["O", 0.8442, 0.3355, 0.6826], ["O", 0.5103, 0.7691, 0.7454], ["Nb", 0.854, 0.1192, 0.8356], ["Nb", 0.6842, 0.1714, 0.6646], ["O", 0.3209, 0.6823, 0.6356], ["Nb", 0.2037, 0.6873, 0.943], ["Sc", 0.3281, 0.0049, 0.8256], ["Sc", 0.7026, 0.3463, 0.8827], ["O", 0.6919, 0.5222, 0.6886], ["O", 0.0334, 0.3718, 0.8217], ["O", 0.0164, 0.6088, 0.6875], ["Sc", 0.1306, 0.1493, 0.8637], ["N", 0.676, 0.3355, 0.64], ["O", 0.2921, 0.7485, 0.6879], ["N", 0.993, 0.5246, 0.6342], ["O", 0.551, 0.9926, 0.6939], ["Nb", 0.8257, 0.5607, 0.7675], ["O", 0.4271, 0.7706, 0.8636], ["O", 0.1691, 0.7894, 0.9101], ["N", 0.3485, 0.1839, 0.6382], ["N", 0.6159, 0.9062, 0.9072], ["O", 0.4323, 0.4236, 0.8009], ["N", 0.9606, 0.0377, 0.8251], ["Sc", 0.6792, 0.761, 0.8715], ["O", 0.9777, 0.2138, 0.8684], ["Nb", 0.5047, 0.7022, 0.9355], ["Nb", 0.2479, 0.0598, 0.752], ["N", 0.5022, 0.5609, 0.9607], ["O", 0.7856, 0.0694, 0.6784], ["N", 0.0535, 0.5273, 0.9602], ["Nb", 0.8544, 0.5207, 0.6572], ["O", 0.6285, 0.8029, 0.6379], ["Sc", 0.4766, 0.8309, 0.6595], ["O", 0.2832, 0.368, 0.8642], ["N", 0.4061, 0.9842, 0.8689], ["N", 0.8867, 0.7142, 0.7942], ["Nb", 0.5881, 0.0035, 0.8752], ["Sc", 0.993, 0.4083, 0.865], ["O", 0.6605, 0.8706, 0.961], ["Nb", 0.9555, 0.0113, 0.7337], ["Sc", 0.1429, 0.9835, 0.9356], ["Sc", 0.4047, 0.8517, 0.7651], ["O", 0.1759, 0.5779, 0.8677], ["O", 0.82, 0.6091, 0.9572], ["Nb", 0.6705, 0.0369, 0.9405], ["N", 0.1789, 0.4729, 0.6996], ["Nb", 0.4883, 0.3166, 0.6584], ["O", 0.1616, 0.1746, 0.7446], ["N", 0.5529, 0.2168, 0.6875], ["Nb", 0.6752, 0.2729, 0.8195], ["Sc", 0.156, 0.5683, 0.6618], ["O", 0.6405, 0.1553, 0.91], ["Nb", 0.8299, 0.8442, 0.8095], ["Sc", 0.4821, 0.7625, 0.8226], ["Sc", 0.9606, 0.4454, 0.717], ["Sc", 0.8573, 0.4093, 0.9443], ["Nb", 0.2518, 0.7886, 0.8747], ["N", 0.6519, 0.5443, 0.7518], ["O", 0.2399, 0.6843, 0.7428], ["O", 0.8153, 0.8719, 0.7117], ["Sc", 0.5007, 0.1888, 0.9366], ["O", 0.0556, 0.1551, 0.6935], ["O", 0.4351, 0.2222, 0.7407], ["N", 0.5205, 0.0269, 0.9592], ["N", 0.7758, 0.3975, 0.79], ["O", 0.8759, 0.4983, 0.8504], ["O", 0.3645, 0.4932, 0.7375], ["Nb", 0.9695, 0.1542, 0.658], ["O", 0.8517, 0.1074, 0.7363], ["O", 0.3229, 0.1449, 0.9572], ["O", 0.3589, 0.7294, 0.9673], ["O", 0.4129, 0.8846, 0.8067], ["O", 0.4147, 0.3557, 0.6946], ["O", 0.1783, 0.8373, 0.9617], ["O", 0.6347, 0.7583, 0.7979], ["O", 0.7656, 0.1568, 0.8025], ["O", 0.8864, 0.4199, 0.9034], ["O", 0.9656, 0.6158, 0.739], ["O", 0.0044, 0.3901, 0.7578], ["Sc", 0.6673, 0.9277, 0.7175], ["O", 0.5196, 0.7204, 0.6907], ["Nb", 0.1175, 0.5011, 0.7916], ["O", 0.5173, 0.4957, 0.6389], ["Sc", 0.6355, 0.5236, 0.9367], ["N", 0.7216, 0.3389, 0.7336], ["O", 0.1173, 0.3235, 0.6399], ["O", 0.6517, 0.3354, 0.9611], ["O", 0.2228, 0.9986, 0.7881], ["N", 0.7231, 0.2028, 0.856], ["Sc", 0.6565, 0.6658, 0.6623], ["Nb", 0.4297, 0.38, 0.8379], ["Nb", 0.6022, 0.409, 0.7215], ["O", 0.3057, 0.1786, 0.8389], ["O", 0.9073, 0.941, 0.7695], ["O", 0.8347, 0.1916, 0.634], ["O", 0.9744, 0.0188, 0.6368], ["N", 0.5868, 0.642, 0.9072], ["N", 0.321, 0.6422, 0.9171], ["Nb", 0.3435, 0.6346, 0.7153], ["O", 0.0889, 0.9224, 0.7292], ["N", 0.3345, 0.9552, 0.7345], ["Sc", 0.1435, 0.7689, 0.7175], ["O", 0.5117, 0.5972, 0.8491], ["Sc", 0.4949, 0.5878, 0.7709], ["Sc", 0.7971, 0.2272, 0.7624], ["Sc", 0.3531, 0.566, 0.8788], ["N", 0.1434, 0.8119, 0.8461], ["N", 0.0619, 0.6223, 0.8005], ["O", 0.5967, 0.3704, 0.8459], ["O", 0.3309, 0.6096, 0.7943]]}, "structure_after_r2scan": {"lattice_angstrom": [[9.567, 5.524, 0.0], [-9.567, 5.524, 0.0], [0.0, 0.0, 46.96]], "sites_fractional": [["Ga", 0.9958, 0.4963, 0.5948], ["Ga", 0.166, 0.8306, 0.5906], ["Ga", 0.9964, 0.9993, 0.5966], ["Ga", 0.1601, 0.3302, 0.5998], ["Ga", 0.332, 0.6638, 0.5964], ["Ga", 0.3319, 0.1658, 0.5985], ["Ga", 0.5017, 0.4966, 0.5993], ["Ga", 0.6624, 0.827, 0.5993], ["Ga", 0.5048, 0.9998, 0.598], ["Ga", 0.6675, 0.3311, 0.5985], ["Ga", 0.8305, 0.6613, 0.6], ["Ga", 0.8311, 0.1668, 0.5944], ["N", 0.1664, 0.6649, 0.5822], ["N", 0.3351, 0.9984, 0.5845], ["N", 0.1645, 0.1661, 0.5846], ["N", 0.3316, 0.4942, 0.5856], ["N", 0.499, 0.8311, 0.5839], ["N", 0.5, 0.3315, 0.5839], ["N", 0.666, 0.6639, 0.5845], ["N", 0.8275, 0.9944, 0.5837], ["N", 0.6637, 0.1653, 0.5827], ["N", 0.8296, 0.4987, 0.5827], ["N", 0.9979, 0.8316, 0.5847], ["N", 0.0008, 0.3321, 0.5823], ["Ga", 0.1668, 0.6651, 0.5409], ["Ga", 0.3359, 0.0021, 0.542], ["Ga", 0.1669, 0.1677, 0.5428], ["Ga", 0.3333, 0.498, 0.5432], ["Ga", 0.5008, 0.8336, 0.5425], ["Ga", 0.501, 0.3341, 0.5428], ["Ga", 0.6663, 0.666, 0.5431], ["Ga", 0.8314, 0.9984, 0.5423], ["Ga", 0.6661, 0.1674, 0.5418], ["Ga", 0.8316, 0.4997, 0.5421], ["Ga", 0.9972, 0.8324, 0.5419], ["Ga", 0.0009, 0.3332, 0.5416], ["N", 0.0, 0.5, 0.5285], ["N", 0.1667, 0.8333, 0.5285], ["N", 0.0, 0.0, 0.5285], ["N", 0.1667, 0.3333, 0.5285], ["N", 0.3333, 0.6667, 0.5285], ["N", 0.3333, 0.1667, 0.5285], ["N", 0.5, 0.5, 0.5285], ["N", 0.6667, 0.8333, 0.5285], ["N", 0.5, 0.0, 0.5285], ["N", 0.6667, 0.3333, 0.5285], ["N", 0.8333, 0.6667, 0.5285], ["N", 0.8333, 0.1667, 0.5285], ["Ga", 0.0, 0.5, 0.4869], ["Ga", 0.1667, 0.8333, 0.4869], ["Ga", 0.0, 0.0, 0.4869], ["Ga", 0.1667, 0.3333, 0.4869], ["Ga", 0.3333, 0.6667, 0.4869], ["Ga", 0.3333, 0.1667, 0.4869], ["Ga", 0.5, 0.5, 0.4869], ["Ga", 0.6667, 0.8333, 0.4869], ["Ga", 0.5, 0.0, 0.4869], ["Ga", 0.6667, 0.3333, 0.4869], ["Ga", 0.8333, 0.6667, 0.4869], ["Ga", 0.8333, 0.1667, 0.4869], ["N", 0.1667, 0.6667, 0.4732], ["N", 0.3333, 1.0, 0.4732], ["N", 0.1667, 0.1667, 0.4732], ["N", 0.3333, 0.5, 0.4732], ["N", 0.5, 0.8333, 0.4732], ["N", 0.5, 0.3333, 0.4732], ["N", 0.6667, 0.6667, 0.4732], ["N", 0.8333, 1.0, 0.4732], ["N", 0.6667, 0.1667, 0.4732], ["N", 0.8333, 0.5, 0.4732], ["N", 0.0, 0.8333, 0.4732], ["N", 1.0, 0.3333, 0.4732], ["Ga", 0.1667, 0.6667, 0.4316], ["Ga", 0.3333, 1.0, 0.4316], ["Ga", 0.1667, 0.1667, 0.4316], ["Ga", 0.3333, 0.5, 0.4316], ["Ga", 0.5, 0.8333, 0.4316], ["Ga", 0.5, 0.3333, 0.4316], ["Ga", 0.6667, 0.6667, 0.4316], ["Ga", 0.8333, 1.0, 0.4316], ["Ga", 0.6667, 0.1667, 0.4316], ["Ga", 0.8333, 0.5, 0.4316], ["Ga", 0.0, 0.8333, 0.4316], ["Ga", 1.0, 0.3333, 0.4316], ["N", 0.0, 0.5, 0.4179], ["N", 0.1667, 0.8333, 0.4179], ["N", 0.0, 0.0, 0.4179], ["N", 0.1667, 0.3333, 0.4179], ["N", 0.3333, 0.6667, 0.4179], ["N", 0.3333, 0.1667, 0.4179], ["N", 0.5, 0.5, 0.4179], ["N", 0.6667, 0.8333, 0.4179], ["N", 0.5, 0.0, 0.4179], ["N", 0.6667, 0.3333, 0.4179], ["N", 0.8333, 0.6667, 0.4179], ["N", 0.8333, 0.1667, 0.4179], ["Ga", 0.0, 0.5, 0.3763], ["Ga", 0.1667, 0.8333, 0.3763], ["Ga", 0.0, 0.0, 0.3763], ["Ga", 0.1667, 0.3333, 0.3763], ["Ga", 0.3333, 0.6667, 0.3763], ["Ga", 0.3333, 0.1667, 0.3763], ["Ga", 0.5, 0.5, 0.3763], ["Ga", 0.6667, 0.8333, 0.3763], ["Ga", 0.5, 0.0, 0.3763], ["Ga", 0.6667, 0.3333, 0.3763], ["Ga", 0.8333, 0.6667, 0.3763], ["Ga", 0.8333, 0.1667, 0.3763], ["N", 0.1667, 0.6667, 0.3626], ["N", 0.3333, 1.0, 0.3626], ["N", 0.1667, 0.1667, 0.3626], ["N", 0.3333, 0.5, 0.3626], ["N", 0.5, 0.8333, 0.3626], ["N", 0.5, 0.3333, 0.3626], ["N", 0.6667, 0.6667, 0.3626], ["N", 0.8333, 1.0, 0.3626], ["N", 0.6667, 0.1667, 0.3626], ["N", 0.8333, 0.5, 0.3626], ["N", 0.0, 0.8333, 0.3626], ["N", 1.0, 0.3333, 0.3626], ["H", 0.3333, 1.0, 0.3409], ["H", 0.1667, 0.1667, 0.3409], ["H", 0.3333, 0.5, 0.3409], ["H", 0.5, 0.8333, 0.3409], ["H", 0.6667, 0.6667, 0.3409], ["H", 0.6667, 0.1667, 0.3409], ["H", 0.8333, 0.5, 0.3409], ["H", 0.0, 0.8333, 0.3409], ["H", 1.0, 0.3333, 0.3409], ["Ga", 0.0063, 0.5054, 0.9993], ["Ga", 0.1676, 0.8335, 0.9995], ["Ga", 0.9999, 0.9985, 0.9983], ["Ga", 0.1682, 0.335, 0.0066], ["Ga", 0.3374, 0.6744, 0.0039], ["Ga", 0.3346, 0.1662, 0.9976], ["Ga", 0.5018, 0.5066, 0.9984], ["Ga", 0.6669, 0.8339, 0.0005], ["Ga", 0.499, 0.0013, 0.0004], ["Ga", 0.6707, 0.3381, 0.0009], ["Ga", 0.8345, 0.6678, 0.9969], ["Ga", 0.8336, 0.1665, 0.0007], ["N", 0.1675, 0.6692, 0.015], ["N", 0.3326, 0.0015, 0.0136], ["N", 0.1696, 0.168, 0.013], ["N", 0.3341, 0.5032, 0.0144], ["N", 0.5052, 0.8396, 0.0154], ["N", 0.4996, 0.3359, 0.0123], ["N", 0.6696, 0.6696, 0.0135], ["N", 0.8358, 0.0014, 0.0132], ["N", 0.6687, 0.1698, 0.0142], ["N", 0.8387, 0.5034, 0.0133], ["N", 0.0002, 0.8326, 0.0129], ["N", 0.0001, 0.3341, 0.0138], ["Ga", 0.1658, 0.6673, 0.0558], ["Ga", 0.333, 0.9999, 0.0549], ["Ga", 0.1672, 0.1646, 0.0553], ["Ga", 0.3353, 0.5015, 0.0562], ["Ga", 0.5019, 0.8354, 0.0561], ["Ga", 0.4995, 0.3334, 0.0543], ["Ga", 0.668, 0.6673, 0.0547], ["Ga", 0.8337, 0.9997, 0.0549], ["Ga", 0.6665, 0.167, 0.0553], ["Ga", 0.8342, 0.5014, 0.0547], ["Ga", 0.9993, 0.8321, 0.0543], ["Ga", 0.9983, 0.3337, 0.0559], ["N", 0.0, 0.5, 0.0689], ["N", 0.1667, 0.8333, 0.0689], ["N", 0.0, 0.0, 0.0689], ["N", 0.1667, 0.3333, 0.0689], ["N", 0.3333, 0.6667, 0.0689], ["N", 0.3333, 0.1667, 0.0689], ["N", 0.5, 0.5, 0.0689], ["N", 0.6667, 0.8333, 0.0689], ["N", 0.5, 0.0, 0.0689], ["N", 0.6667, 0.3333, 0.0689], ["N", 0.8333, 0.6667, 0.0689], ["N", 0.8333, 0.1667, 0.0689], ["Ga", 0.0, 0.5, 0.1106], ["Ga", 0.1667, 0.8333, 0.1106], ["Ga", 0.0, 0.0, 0.1106], ["Ga", 0.1667, 0.3333, 0.1106], ["Ga", 0.3333, 0.6667, 0.1106], ["Ga", 0.3333, 0.1667, 0.1106], ["Ga", 0.5, 0.5, 0.1106], ["Ga", 0.6667, 0.8333, 0.1106], ["Ga", 0.5, 0.0, 0.1106], ["Ga", 0.6667, 0.3333, 0.1106], ["Ga", 0.8333, 0.6667, 0.1106], ["Ga", 0.8333, 0.1667, 0.1106], ["N", 0.1667, 0.6667, 0.1242], ["N", 0.3333, 1.0, 0.1242], ["N", 0.1667, 0.1667, 0.1242], ["N", 0.3333, 0.5, 0.1242], ["N", 0.5, 0.8333, 0.1242], ["N", 0.5, 0.3333, 0.1242], ["N", 0.6667, 0.6667, 0.1242], ["N", 0.8333, 1.0, 0.1242], ["N", 0.6667, 0.1667, 0.1242], ["N", 0.8333, 0.5, 0.1242], ["N", 0.0, 0.8333, 0.1242], ["N", 1.0, 0.3333, 0.1242], ["Ga", 0.1667, 0.6667, 0.1659], ["Ga", 0.3333, 1.0, 0.1659], ["Ga", 0.1667, 0.1667, 0.1659], ["Ga", 0.3333, 0.5, 0.1659], ["Ga", 0.5, 0.8333, 0.1659], ["Ga", 0.5, 0.3333, 0.1659], ["Ga", 0.6667, 0.6667, 0.1659], ["Ga", 0.8333, 1.0, 0.1659], ["Ga", 0.6667, 0.1667, 0.1659], ["Ga", 0.8333, 0.5, 0.1659], ["Ga", 0.0, 0.8333, 0.1659], ["Ga", 1.0, 0.3333, 0.1659], ["N", 0.0, 0.5, 0.1795], ["N", 0.1667, 0.8333, 0.1795], ["N", 0.0, 0.0, 0.1795], ["N", 0.1667, 0.3333, 0.1795], ["N", 0.3333, 0.6667, 0.1795], ["N", 0.3333, 0.1667, 0.1795], ["N", 0.5, 0.5, 0.1795], ["N", 0.6667, 0.8333, 0.1795], ["N", 0.5, 0.0, 0.1795], ["N", 0.6667, 0.3333, 0.1795], ["N", 0.8333, 0.6667, 0.1795], ["N", 0.8333, 0.1667, 0.1795], ["Ga", 0.0, 0.5, 0.2212], ["Ga", 0.1667, 0.8333, 0.2212], ["Ga", 0.0, 0.0, 0.2212], ["Ga", 0.1667, 0.3333, 0.2212], ["Ga", 0.3333, 0.6667, 0.2212], ["Ga", 0.3333, 0.1667, 0.2212], ["Ga", 0.5, 0.5, 0.2212], ["Ga", 0.6667, 0.8333, 0.2212], ["Ga", 0.5, 0.0, 0.2212], ["Ga", 0.6667, 0.3333, 0.2212], ["Ga", 0.8333, 0.6667, 0.2212], ["Ga", 0.8333, 0.1667, 0.2212], ["N", 0.1667, 0.6667, 0.2349], ["N", 0.3333, 1.0, 0.2349], ["N", 0.1667, 0.1667, 0.2349], ["N", 0.3333, 0.5, 0.2349], ["N", 0.5, 0.8333, 0.2349], ["N", 0.5, 0.3333, 0.2349], ["N", 0.6667, 0.6667, 0.2349], ["N", 0.8333, 1.0, 0.2349], ["N", 0.6667, 0.1667, 0.2349], ["N", 0.8333, 0.5, 0.2349], ["N", 0.0, 0.8333, 0.2349], ["N", 1.0, 0.3333, 0.2349], ["H", 0.3333, 1.0, 0.2566], ["H", 0.1667, 0.1667, 0.2566], ["H", 0.3333, 0.5, 0.2566], ["H", 0.5, 0.8333, 0.2566], ["H", 0.6667, 0.6667, 0.2566], ["H", 0.6667, 0.1667, 0.2566], ["H", 0.8333, 0.5, 0.2566], ["H", 0.0, 0.8333, 0.2566], ["H", 1.0, 0.3333, 0.2566], ["N", 0.8245, 0.6469, 0.6401], ["O", 0.5378, 0.0011, 0.637], ["O", 0.4998, 0.1117, 0.8069], ["N", 0.6797, 0.8788, 0.8461], ["O", 0.8306, 0.1705, 0.9606], ["O", 0.5973, 0.0174, 0.7489], ["Nb", 0.514, 0.0847, 0.7208], ["O", 0.1442, 0.032, 0.8987], ["O", 0.5942, 0.3578, 0.909], ["O", 0.0196, 0.003, 0.9605], ["Nb", 0.9516, 0.6186, 0.8287], ["N", 0.826, 0.696, 0.8424], ["Sc", 0.2289, 0.2925, 0.712], ["O", 0.8446, 0.3145, 0.6809], ["O", 0.5066, 0.7428, 0.7445], ["Nb", 0.8451, 0.0639, 0.8346], ["Nb", 0.6846, 0.1509, 0.6636], ["O", 0.317, 0.6662, 0.6351], ["Nb", 0.1912, 0.6597, 0.9415], ["Sc", 0.3169, 0.9571, 0.8241], ["Sc", 0.7093, 0.3135, 0.8826], ["O", 0.6913, 0.5033, 0.6879], ["O", 0.0225, 0.3104, 0.8198], ["O", 0.0138, 0.5816, 0.6868], ["Sc", 0.1307, 0.1108, 0.8642], ["N", 0.6761, 0.3239, 0.6392], ["O", 0.2899, 0.7191, 0.6878], ["N", 0.9932, 0.5095, 0.6337], ["O", 0.5546, 0.9701, 0.6927], ["Nb", 0.8194, 0.5096, 0.766], ["O", 0.4195, 0.7261, 0.862], ["O", 0.1514, 0.7372, 0.9072], ["N", 0.3474, 0.173, 0.6377], ["N", 0.5783, 0.8902, 0.9087], ["O", 0.4311, 0.3728, 0.8], ["N", 0.9467, 0.9817, 0.8216], ["Sc", 0.6706, 0.7001, 0.8666], ["O", 0.9697, 0.1599, 0.8666], ["Nb", 0.4917, 0.6769, 0.9352], ["Nb", 0.2442, 0.0277, 0.7496], ["N", 0.4952, 0.5378, 0.9596], ["O", 0.7885, 0.0543, 0.6768], ["N", 0.0371, 0.5043, 0.9591], ["Nb", 0.8556, 0.5055, 0.6568], ["O", 0.6293, 0.7896, 0.638], ["Sc", 0.4725, 0.8102, 0.6596], ["O", 0.2803, 0.3226, 0.8654], ["N", 0.3883, 0.9353, 0.8661], ["N", 0.8914, 0.6706, 0.7915], ["Nb", 0.5682, 0.9453, 0.8711], ["Sc", 0.9925, 0.3606, 0.8626], ["O", 0.6485, 0.85, 0.9612], ["Nb", 0.9461, 0.9665, 0.7312], ["Sc", 0.1503, 0.9815, 0.9384], ["Sc", 0.4054, 0.8324, 0.7632], ["O", 0.175, 0.5311, 0.8646], ["O", 0.8138, 0.6462, 0.9588], ["Nb", 0.6543, 0.0144, 0.9415], ["N", 0.1742, 0.4442, 0.6996], ["Nb", 0.4894, 0.304, 0.6577], ["O", 0.1489, 0.1347, 0.7433], ["N", 0.5505, 0.1942, 0.6861], ["Nb", 0.6719, 0.2269, 0.8203], ["Sc", 0.1537, 0.5379, 0.6608], ["O", 0.6711, 0.1726, 0.9168], ["Nb", 0.822, 0.789, 0.8068], ["Sc", 0.4668, 0.7087, 0.8205], ["Sc", 0.9598, 0.4125, 0.7159], ["Sc", 0.8555, 0.3463, 0.9401], ["Nb", 0.24, 0.7396, 0.8726], ["N", 0.6504, 0.5095, 0.7513], ["O", 0.2411, 0.6594, 0.7425], ["O", 0.8065, 0.8387, 0.7064], ["Sc", 0.5176, 0.1972, 0.9383], ["O", 0.0531, 0.1325, 0.6919], ["O", 0.4304, 0.1936, 0.7396], ["N", 0.5134, 0.0213, 0.9604], ["N", 0.7661, 0.3483, 0.7892], ["O", 0.8616, 0.4354, 0.8472], ["O", 0.3591, 0.4622, 0.7373], ["Nb", 0.971, 0.1434, 0.6575], ["O", 0.8436, 0.0638, 0.7359], ["O", 0.333, 0.1463, 0.958], ["O", 0.3511, 0.7129, 0.9657], ["O", 0.4031, 0.8355, 0.8053], ["O", 0.413, 0.3322, 0.6943], ["O", 0.1731, 0.8214, 0.96], ["O", 0.6244, 0.7063, 0.7967], ["O", 0.7581, 0.1098, 0.8024], ["O", 0.9044, 0.3867, 0.8997], ["O", 0.9668, 0.5768, 0.7388], ["O", 0.9989, 0.3454, 0.7562], ["Sc", 0.6593, 0.8934, 0.7171], ["O", 0.5165, 0.6963, 0.6901], ["Nb", 0.1116, 0.4443, 0.7906], ["O", 0.5205, 0.4859, 0.6392], ["Sc", 0.6501, 0.526, 0.9364], ["N", 0.722, 0.3129, 0.7323], ["O", 0.1183, 0.3206, 0.6396], ["O", 0.6783, 0.3458, 0.9611], ["O", 0.2252, 0.9571, 0.7848], ["N", 0.7069, 0.1443, 0.8569], ["Sc", 0.6669, 0.6596, 0.6634], ["Nb", 0.4222, 0.3304, 0.8374], ["Nb", 0.6006, 0.3825, 0.7201], ["O", 0.2918, 0.131, 0.8374], ["O", 0.8888, 0.8821, 0.7654], ["O", 0.8344, 0.1785, 0.633], ["O", 0.9783, 0.0114, 0.6357], ["N", 0.5796, 0.6273, 0.9062], ["N", 0.3051, 0.6032, 0.9168], ["Nb", 0.3409, 0.6075, 0.7153], ["O", 0.0846, 0.8889, 0.7261], ["N", 0.3332, 0.9289, 0.7308], ["Sc", 0.1396, 0.7363, 0.7164], ["O", 0.4979, 0.5441, 0.8478], ["Sc", 0.487, 0.5366, 0.7712], ["Sc", 0.7913, 0.1876, 0.7624], ["Sc", 0.3495, 0.5237, 0.8795], ["N", 0.1298, 0.7594, 0.8439], ["N", 0.0534, 0.5631, 0.7997], ["O", 0.586, 0.3207, 0.8464], ["O", 0.3211, 0.5495, 0.7945]]}, "definitions": "The barrier for holes is the channel's valence edge less the insulator's, and that for electrons is the insulator's conduction edge less the channel's. By our own rule, the glass's valence edge passes over one filled level for every 20 anions, which in oxides usually puts it 0.2 to 0.7 eV under the highest, and with nitrogen can put it further. Its conduction edge passes over up to as many empty levels that are spread over fewer than ten atoms.", "notes_on_the_results": {"known_limit": "Against 12 measured cases on GaN and SiC, ten of this method's conduction edges were within about 0.8 eV, as often high as low. MgO's was about 3 eV too low, and that of an oxide of Al and Ti 1.5 eV too high. So a change in the barrier for electrons between insulators was no better than predicting none. "}, "run_times": ["r²SCAN and HSE06 on the channel's crystal (4 atoms): 11 s on 16 vCPUs (Intel Xeon).", "melt, quench and vibrations of the glass with PET-MAD, 6 runs (104 atoms): 2,026 to 2,110 s each on 4 vCPUs (AMD EPYC).", "r²SCAN relaxation of the glass in the DFT code, 6 runs (104 atoms): 178 to 397 s each on 16 vCPUs (AMD EPYC, Intel Xeon).", "levels of the glass in the DFT code, once with HSE06 and twice with dielectric-dependent PBE0, 6 runs (104 atoms): 234 to 403 s each on 16 vCPUs (AMD EPYC, Intel Xeon).", "melt and quench of the insulator on the channel with PET-MAD, 10 runs (291 atoms): 826 to 1,740 s each on 16 vCPUs (AMD EPYC, Intel Xeon).", "r²SCAN relaxation of the stack in the DFT code, 10 runs (381 atoms): 379 to 736 s each on 16 vCPUs (AMD EPYC, Intel Xeon)."]}